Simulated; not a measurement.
{"formula": "Cu2InBSe4", "space_group": "I-4", "property": "electronic permittivity and Born charges", "method": {"name": "HSE06 perturbation theory, with the ions held, on the structure from r²SCAN", "program": "dft", "known_error": "In our tests of HSE06 on 19 crystals without moments, the electronic permittivity was typically 2% from the measured one, and at worst 35% too low."}, "notes": ["Those differ slightly, which adds to the error of any difference between the runs, and can by itself fail a check.", "The indices and the reflectance, at normal incidence, hold well below the gap and above the vibrations, and the polarisability is by Clausius and Mossotti's relation. A single permittivity is a mean over directions, and the single index and the reflectance follow from the mean electronic permittivity. The principal indices are listed lowest first, and the birefringence is their spread.", "Tensors have x along a and y in the plane of a and b, and a Born tensor is that of the atom at its site's listed position, with a row for each direction of the field. An element's sites are numbered in the structure's order.", "The structure's stability wasn't tested in HSE06.", "The remaining notes are on the crystal's structure and ground state.", "r²SCAN puts Cu's and Ag's filled d levels too high, so such a compound's gap is typically 0.6 to 1.1 eV too narrow, and can close."], "caution": "Some of these results are doubtful; see the notes after them.", "structure": {"cell": {"a": 5.515, "c": 10.827}, "sites": [["Cu", "2a", 0, 0, 0], ["Cu", "2c", 0, 0.5, 0.25], ["In", "2b", 0, 0, 0.5], ["B", "2d", 0, 0.5, 0.75], ["Se", "8g", 0.2059, 0.2615, 0.8579]], "relaxed_in": "r²SCAN", "starting_structure": "a calculated one from the Open Quantum Materials Database"}, "values": {"electronic_permittivity": 7.89, "refractive_index": 2.81, "principal_refractive_indices": [2.802, 2.802, 2.822], "birefringence": 0.019, "reflectance_below_the_gap": 0.226, "electronic_polarisability_Å3_per_formula_unit": 27.4, "electronic_permittivity_tensor": [[7.85, 0, 0], [0, 7.85, 0], [0, 0, 7.96]], "born_charges_e": [{"site": "Cu1", "mean": 0.88, "tensor": [[0.82, 0.1, 0], [-0.1, 0.82, 0], [0, 0, 1.02]]}, {"site": "Cu2", "mean": 0.94, "tensor": [[1.13, 0.03, 0], [-0.03, 1.13, 0], [0, 0, 0.56]]}, {"site": "In", "mean": 2.92, "tensor": [[2.78, 0.13, 0], [-0.13, 2.78, 0], [0, 0, 3.21]]}, {"site": "B", "mean": 1.69, "tensor": [[1.71, -0.43, 0], [0.43, 1.71, 0], [0, 0, 1.63]]}, {"site": "Se", "mean": -1.61, "tensor": [[-1.7, 0.21, -0.56], [0.12, -1.52, 0.22], [-0.42, 0.2, -1.6]]}]}, "ground_state": {"method": "r²SCAN", "program": "dft", "energy_above_hull_meV_per_atom": 51, "magnetic_order": "none"}, "notes_on_the_results": {"notes": ["The field's k-mesh was a little too coarse. So HSE06's response is corrected by two thirds of the change that r²SCAN shows from that mesh to a converged one, since HSE06's electronic permittivity changed by about that share in our tests. Uncorrected, the mean electronic permittivity is 7.79.", "Where the gap without exact exchange is narrow or closed, as it is here, HSE06's electronic permittivity can be far off."]}, "run_times": {"this_property": ["HSE06 single point (8 atoms, 4×4×4 k-mesh): 30 s on 16 vCPUs (AMD EPYC).", "HSE06 DFPT permittivity and Born charges with their ground state (8 atoms, 4×4×4 k-mesh): 9.6 min on 16 vCPUs (AMD EPYC).", "HSE06 DFPT permittivity and Born charges with their ground state (8 atoms, 245 k-points): 39 min on 32 vCPUs (AMD EPYC).", "r²SCAN DFPT permittivity and Born charges with their ground state (8 atoms, 4×4×4 k-mesh): 4.4 min on 4 vCPUs (AMD EPYC).", "r²SCAN DFPT permittivity and Born charges with their ground state (8 atoms, 245 k-points): 3.8 min on 16 vCPUs (AMD EPYC).", "r²SCAN DFPT permittivity and Born charges with their ground state (8 atoms, 128 k-points, 432-point k-mesh for the density and further k-points of its own for the field's response): 9.1 min on 4 vCPUs (Intel Xeon Platinum 8488C).", "Together these used 25 vCPU-hours."]}}